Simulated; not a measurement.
{"material": "AlN with Gd on 33.3% of the cation sites, as a (0001) film at 0% biaxial strain", "series": ["AlN with 16 X on cation sites, in a cell of 48 formula units, as a film at 0% strain: the element X changes", "AlN with n Gd on cation sites, in a cell of 48 formula units, as a film at 0% strain: the number n changes", "AlN with 16 Gd on cation sites, in a cell of 48 formula units, as a film: the strain changes"], "method": "Plane-wave PAW DFT in our DFT code, with static nuclei, in a neutral periodic cell of 48 formula units, Al32Gd16N48. Structures were searched with the learned potential PET-MAD, which also proposed the steps, and relaxed on r²SCAN+rVV10's forces at the k-point (¼, ¼, ¼). Values in r²SCAN, PBEsol and LDA are each relaxed again in that functional, on its own lattice, and HSE06's are single points on the r²SCAN+rVV10 structures. Energies, gaps and charges are taken on four k-points that include Γ, after a search for lower electronic states, which also tries spin in the main method, and in the others if the gap is narrow. A gap is between the last filled and the first empty level there, a defect's included. The smooth cutoff is centred at 570 eV, or 510 eV in HSE06. The film is a bulk cell with no surfaces, whose plane is held at this strain from the same composition's stress-free wurtzite phase (positive is tensile). Its height is free. The cations are in one fixed quasi-random arrangement. The 4f shell of Gd is held in the core. VASP 6.6.1 repeated the r²SCAN+rVV10 points at (¼, ¼, ¼) and 600 eV. Coordinations are Hoppe's effective ones, with their weighted bond lengths. The layered structure is the wurtzite's own cell, relaxed with each column's mean buckling held at zero, so it needn't be a minimum. Two cells' levels are lined up by the mean electrostatic potential at their N atoms. There is no vibrational, surface or interface energy.", "known_errors": ["The checks against measurements give mean differences, for r²SCAN+rVV10 unless another method is named. Our marks were set beforehand. A value's is in brackets, and changes between compositions or stresses have to be within 50% of their size, with 80% going the right way.", "The lattice constant a, against AlScN and GaScN films: 0.8% off on 13 values (mark 1%); the changes are 31% off; 9 of 9 go the right way. This met our marks.", "The ratio c/a, against AlScN, AlBN, GaScN and ZnMgO films: 0.9% off on 20 values (mark 1.5%); the changes are 33% off; 12 of 12 go the right way. This met our marks.", "The HSE06 gap, against AlScN, AlBN, AlYN and ZnMgO films: 12% off on 13 values (mark 10%); the changes are 39% off; 7 of 8 go the right way. This missed our marks.", "The dopant's share past which rock salt is lower than wurtzite, against where it first appears in films: 33% off on 4 values (mark 25%). This missed our marks. It's 49% against 35 to 40% in AlScN, 37% against 58% in ZnMgO, and 19% against 30% in AlCrN.", "Other dopants weren't checked, nor the effects of vacancies or strain.", "VASP's r²SCAN+rVV10 differs by 1% on 7 energies (of 339 meV per formula unit on average).", "In undoped crystals, on 33 energies (of 350 meV per formula unit on average), the differences from the RPA are 3% for r²SCAN+rVV10, 5% for r²SCAN, 9% for PBEsol, 6% for LDA and 4% for HSE06.", "A doped cell's stress-free phases are searched twice, the second time harder. So a lower form may remain.", "Another quasi-random arrangement of the dopants changed 36 energies between phases by 5% on average, and 27 meV per formula unit at most."], "energy_over_the_wurtzite_phase_meV_per_formula_unit": {"layered hexagonal (held flat)": {"r²SCAN+rVV10": 375.9, "r²SCAN": 370.1, "PBEsol": 342.7, "LDA": 356.2, "HSE06": 369.9, "r²SCAN+rVV10 in VASP": 372.0, "methods_agree_on_the_sign": "yes"}}, "lowest_of_these": {"r²SCAN+rVV10": "wurtzite", "r²SCAN": "wurtzite", "PBEsol": "wurtzite", "LDA": "wurtzite", "HSE06": "wurtzite", "r²SCAN+rVV10 in VASP": "wurtzite"}, "changes": {"from": "AlN with Gd on 33.3% of the cation sites, stress-free", "the layered hexagonal (held flat) phase's energy over the wurtzite phase's, in meV per formula unit": {"r²SCAN+rVV10": 125.8, "r²SCAN": 115.8, "PBEsol": 133.9, "LDA": 143.9, "HSE06": 126.8, "methods_agree_on_the_sign": "yes"}, "the wurtzite phase's gap, in eV": {"r²SCAN+rVV10": 0.0, "r²SCAN": 0.0, "PBEsol": 0.0, "LDA": 0.0, "HSE06": 0.0, "methods_agree_on_the_sign": "too close to tell"}, "the wurtzite phase's last filled and first empty levels, in eV": {"HSE06": [0.0, 0.0]}}, "phases": {"wurtzite": {"search": "PET-MAD relaxed 17 starts, of which 17 kept this phase, and r²SCAN+rVV10 refined 1.", "r²SCAN+rVV10": {"a_A": 3.35, "c_A": 5.236, "c_over_a": 1.563, "mean_u": 0.3894, "least_and_most_buckling_of_a_column_A": [0.26, 0.78], "volume_per_cation_site_A3": 25.44, "by_element": {"Al": {"coordination": 3.9, "bond_A": 1.924, "bader_charge_e": 2.48}, "Gd": {"coordination": 4.0, "bond_A": 2.258, "bader_charge_e": 1.85}, "N": {"coordination": 3.3, "bond_A": 1.966, "bader_charge_e": -2.27}}, "mean_stress_in_the_plane_GPa": 0.0}, "r²SCAN": {"a_A": 3.356, "c_A": 5.247}, "PBEsol": {"a_A": 3.354, "c_A": 5.22}, "LDA": {"a_A": 3.327, "c_A": 5.176}, "gap_eV": {"r²SCAN+rVV10": 2.95, "r²SCAN": 2.98, "PBEsol": 2.5, "LDA": 2.52, "HSE06": 3.68}}, "layered hexagonal (held flat)": {"r²SCAN+rVV10": {"a_A": 3.35, "c_A": 5.095, "c_over_a": 1.521, "mean_u": 0.5, "least_and_most_buckling_of_a_column_A": [0.0, 0.0], "volume_per_cation_site_A3": 24.76, "by_element": {"Al": {"coordination": 3.5, "bond_A": 1.854, "bader_charge_e": 2.48}, "Gd": {"coordination": 4.1, "bond_A": 2.227, "bader_charge_e": 1.85}, "N": {"coordination": 2.8, "bond_A": 1.885, "bader_charge_e": -2.27}}, "mean_stress_in_the_plane_GPa": -16.1}, "r²SCAN": {"a_A": 3.356, "c_A": 5.149}, "PBEsol": {"a_A": 3.354, "c_A": 5.01}, "LDA": {"a_A": 3.327, "c_A": 4.947}, "gap_eV": {"r²SCAN+rVV10": 1.86, "r²SCAN": 1.96, "PBEsol": 1.4, "LDA": 1.27, "HSE06": 2.64}, "last_filled_and_first_empty_levels'_shifts_from_the_wurtzite_phase_eV": {"HSE06": [0.61, -0.43]}}}, "r²SCAN+rVV10_structure_of_the_wurtzite_phase": {"cell_A": [[10.049, 0.0, 0.0], [0.0, 11.604, 0.0], [0.0, 0.0, 10.472]], "fractional_positions": {"Al": "0.9991 0.0179 0.9959; 0.1669 0.2410 0.9996; 0.9961 0.1556 0.2460; 0.9920 0.0143 0.5037; 0.1427 0.2576 0.5018; 0.9910 0.1720 0.7496; 0.1577 0.4115 0.7508; 0.9894 0.6771 0.2683; 0.1531 0.9316 0.2636; 0.9844 0.4956 0.5172; 0.9879 0.6707 0.7434; 0.1541 0.9221 0.7530; 0.3307 0.1690 0.2667; 0.5109 0.4042 0.2625; 0.5181 0.2486 0.4868; 0.3380 0.4929 0.0106; 0.5032 0.7427 0.9942; 0.5208 0.9220 0.2636; 0.5228 0.7508 0.5081; 0.5140 0.9061 0.7404; 0.8298 0.2438 0.9875; 0.6767 0.1560 0.2659; 0.6829 0.9954 0.5020; 0.8331 0.2480 0.5085; 0.6768 0.1599 0.7359; 0.8285 0.4111 0.7432; 0.6522 0.4960 0.9930; 0.8436 0.9231 0.2648; 0.6824 0.5021 0.5106; 0.8286 0.7509 0.5113; 0.6753 0.6678 0.7444; 0.8432 0.9251 0.7400", "Gd": "0.1538 0.4070 0.2366; 0.9878 0.4913 0.9752; 0.1428 0.7593 0.0092; 0.1536 0.7607 0.4939; 0.3392 0.9907 0.0090; 0.5093 0.2562 0.0166; 0.3460 0.0029 0.4841; 0.3256 0.1624 0.7339; 0.5104 0.4116 0.7392; 0.3438 0.6766 0.2370; 0.3320 0.4895 0.4856; 0.3362 0.6745 0.7553; 0.6725 0.9999 0.9968; 0.8294 0.4068 0.2541; 0.8182 0.7605 0.9896; 0.6731 0.6673 0.2508", "N": "0.9978 0.0016 0.1868; 0.1644 0.2170 0.1836; 0.9887 0.1712 0.4351; 0.1272 0.4124 0.4488; 0.0009 0.0127 0.6864; 0.1337 0.2604 0.6840; 0.9993 0.1776 0.9362; 0.1875 0.4012 0.9498; 0.9873 0.5333 0.1864; 0.1463 0.7684 0.2365; 0.9696 0.6520 0.4515; 0.1416 0.9460 0.4381; 0.9947 0.4991 0.7085; 0.1398 0.7629 0.7137; 0.9841 0.6678 0.9177; 0.1464 0.9392 0.9327; 0.3423 0.0014 0.2389; 0.5072 0.2379 0.2355; 0.3242 0.2030 0.4497; 0.5376 0.4098 0.4454; 0.3342 0.9670 0.7033; 0.5235 0.2289 0.6673; 0.3257 0.1713 0.9467; 0.4912 0.4321 0.9469; 0.3540 0.4781 0.2043; 0.5160 0.7847 0.1687; 0.3594 0.6830 0.4583; 0.5397 0.9027 0.4411; 0.3093 0.4890 0.6963; 0.5305 0.7532 0.6842; 0.3376 0.6575 0.9848; 0.5090 0.8870 0.9165; 0.6786 0.0010 0.2181; 0.8322 0.2229 0.1750; 0.6802 0.1598 0.4470; 0.8316 0.4104 0.4713; 0.6754 0.9973 0.6882; 0.8329 0.2477 0.6899; 0.6796 0.1725 0.9152; 0.7959 0.3998 0.9296; 0.6467 0.4831 0.1748; 0.8530 0.7710 0.2057; 0.6753 0.6628 0.4627; 0.8437 0.9168 0.4519; 0.6929 0.5134 0.6879; 0.8329 0.7582 0.6966; 0.6437 0.6496 0.9296; 0.8593 0.9381 0.9188"}}, "run_times": ["one phase's search with PET-MAD, and its r²SCAN+rVV10 relaxations in our DFT code (96 atoms): 196 s on 4 vCPUs (AMD EPYC).", "one phase's search with PET-MAD, and its r²SCAN+rVV10 relaxations in our DFT code (96 atoms): 197 s on 8 vCPUs (AMD EPYC).", "one phase's r²SCAN+rVV10 relaxations in our DFT code as a clamped film, with starts and steps from PET-MAD (96 atoms): 103 s on 8 vCPUs (AMD EPYC).", "one route's r²SCAN+rVV10 relaxations and elastic bands in our DFT code, with starts and steps from PET-MAD (96 atoms): 2,137 s on 8 vCPUs (Intel Xeon).", "r²SCAN+rVV10 single points in our DFT code, with a search for lower electronic states and Bader charges (96 atoms): 636 s on 8 vCPUs (Intel Xeon).", "the phases, bands and saddle relaxed again in r²SCAN, in our DFT code, with steps from PET-MAD (96 atoms): 901 s on 8 vCPUs (Intel Xeon).", "r²SCAN single points in our DFT code, with a search for lower electronic states (96 atoms): 174 s on 8 vCPUs (AMD EPYC).", "the phases, bands and saddle relaxed again in PBEsol, in our DFT code, with steps from PET-MAD (96 atoms): 565 s on 8 vCPUs (Intel Xeon).", "PBEsol single points in our DFT code, with a search for lower electronic states (96 atoms): 232 s on 8 vCPUs (Intel Xeon).", "the phases, bands and saddle relaxed again in LDA, in our DFT code, with steps from PET-MAD (96 atoms): 598 s on 8 vCPUs (Intel Xeon).", "LDA single points in our DFT code, with a search for lower electronic states (96 atoms): 193 s on 8 vCPUs (Intel Xeon).", "HSE06 single points in our DFT code, with a search for lower electronic states (96 atoms): 1,013 s on 16 vCPUs (Intel Xeon)."]}